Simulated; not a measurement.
{"formula": "Cu2ZnGeS4", "space_group": "Pmn2_1", "property": "point defect", "of": {"defect": "Ge on Zn's site"}, "method": {"name": "r²SCAN supercell at one k-point, searched from several starting structures in PBEsol, corrected for its size, and set against HSE06's band edges", "program": "VASP 6.6.1, with our DFT code for the band edges and the permittivity, and pydefect 0.10.1 for the correction", "known_error": "This sort of defect wasn't checked systematically, but donors' levels deeper than 0.1 eV were 0.4 eV from measured ones on average, and anion vacancies' 0.6 eV; formation energies were 0.5 eV off for Schottky and Frenkel pairs, nearly all in halides, and a like calculation of neutral oxygen vacancies was 0.8 eV off."}, "notes": ["Charges from +2 to 0 were calculated, in a supercell of 64 atoms whose images lie 11.6 Å apart. There, at one mean-value k-point, away from Γ, VASP relaxed nine defect structures with PBEsol, and then, with r²SCAN, the best at each charge that the defect held. A relaxation stops, often at its first step in the second functional, once it is predicted to gain under 4 meV more in the first or 8 meV in the second, and that gain is counted. One that runs out of steps may have up to 50 meV left. The size correction (after Kumagai and Oba) uses a static permittivity of 9.3 to 10.2 by axis.", "The remaining notes are on the crystal's structure and ground state.", "A real form can lie above another if it is made at high pressure or temperature. DFT can also misrank two forms, as r²SCAN puts rutile above anatase, and hcp Co above bcc.", "r²SCAN puts Cu's and Ag's filled d levels too high, so such a compound's gap is typically 0.6 to 1.1 eV too narrow, and can close."], "caution": "Some of these results are doubtful; see the notes after them.", "values": {"host_band_gap_eV": 1.77, "stable_charges": [2, 1, 0], "further_charges_may_be_stable": true, "transition_levels": [{"charges": "+2/+1", "above_valence_band_eV": 0.33, "below_conduction_band_eV": 1.44}, {"charges": "+1/0", "above_valence_band_eV": 0.52, "below_conduction_band_eV": 1.25}], "formation_energy_with_fermi_level_at_valence_band_top_eV": {"+2": 0.16, "+1": 0.49, "0": 1.01}, "formation_energy_with_fermi_level_in_mid_gap_eV": 1.01, "growth_for_these_energies": {"favours_the_defect": "most", "chemical_potentials_from_elements_at_0_K_eV": {"Ge": 0.0, "Zn": -1.36}, "in_equilibrium_with": ["elemental Ge", "solid GeS₂ from the Materials Project", "solid Cu₅Ge₂S₇ (structure by analogy)"]}, "opposite_growth": {"chemical_potentials_from_elements_at_0_K_eV": {"Ge": 0.0, "Zn": -1.35}, "in_equilibrium_with": ["solid ZnS from the Materials Project", "solid Cu₅Ge₂S₇ (structure by analogy)"], "adds_to_formation_energy_eV": 0.02}, "unpaired_electrons": {"+2": 0, "+1": 1, "0": 0}, "capture_of_a_carrier": {"charge_before": 1, "captures": "electron", "zero_phonon_line_eV": 1.25, "relaxation_energy_eV": 0.29, "mean_phonon_energy_meV": 34, "huang_rhys_factor": 8.6, "classical_barrier_to_nonradiative_capture_eV": 0.78, "emission_peak_if_radiative_eV": 0.95, "emission_width_at_300_K_eV": 0.31}}, "structure": {"cell": {"a": 7.414, "b": 6.482, "c": 6.17}, "sites": [["Cu", "4b", 0.2492, 0.17, 0], ["Zn", "2a", 0, 0.3437, 0.4924], ["Ge", "2a", 0, 0.6672, 0.9924], ["S", "2a", 0, 0.341, 0.8723], ["S", "2a", 0, 0.678, 0.3571], ["S", "4b", 0.2441, 0.8379, 0.8686]], "relaxed_in": "r²SCAN", "starting_structure": "a calculated one from the Materials Project"}, "ground_state": {"method": "r²SCAN", "program": "our DFT code", "energy_above_hull_meV_per_atom": 6, "magnetic_order": "none"}, "notes_on_the_results": {"notes": ["Aligned by the mean electrostatic potential, HSE06's valence-band top lies 0.67 eV below r²SCAN's, and its conduction-band bottom 0.17 eV above r²SCAN's, whose gap is 0.93 eV with the supercell's settings. Unless it is said below, a deep level stays put while those edges move, so its depth changes by that edge's shift.", "At a charge of +2, it has 4 S at 2.28 to 2.32 Å, where Zn had 4 S at 2.32 to 2.36 Å. At a charge of +1, with one unpaired electron and 68% of the atoms' spin on one Ge and four S, it has 4 S at 2.42 to 2.47 Å, where Zn had 4 S at 2.32 to 2.36 Å. At a charge of 0, it has 4 S at 2.53 to 2.58 Å, where Zn had 4 S at 2.32 to 2.36 Å.", "At a charge of +1 the defect can capture an electron from the conduction-band bottom, which frees 1.25 eV. The atoms then move, by 2.3 amu^½ Å in mass-weighted distance, and give 0.29 eV to phonons, so the emission peaks at 0.95 eV. Of that relaxation, 0.04 eV is the correction for the cell's size, mostly for the ions' polarisation beyond it. The motion and its forces are only those within the cell. By the forces that set off that motion, the phonons' mean energy is 34 meV, and so the Huang–Rhys factor is 8.6. That makes the band 0.24 eV wide at half its height in the cold, and 0.31 eV at 300 K. The two states' parabolas cross 0.78 eV up, which is the classical barrier to capture without light. Any error in HSE06's gap passes into these energies. Stiff modes rule the phonons' mean energy, so the Huang–Rhys factor is a lower bound. In our tests in GaN, this method's emission peaks were 0.15 to 0.9 eV too low.", "No run was made at a negative charge, since the search stops where PBEsol shows no level of the defect's own for more electrons, so such a state isn't ruled out.", "The level (+2/+1) lies inside r²SCAN's own valence band, and would leave the gap if it moved with that edge to HSE06's. The level (+1/0) lies inside r²SCAN's own valence band, and would leave the gap if it moved with that edge to HSE06's. The charge +1 is stable by only 0.10 eV, which is within this method's error, so it may not be stable at all. Only the nearest neighbours are listed, so longer bonds may be left out.", "The remaining notes are on the crystal's structure and ground state.", "The crystal lies 6 meV per atom above another structure of this formula, one from our own calculations in space group I-4."]}, "run_times": {"this_property": ["Our DFT code, r²SCAN single point (16 atoms, 36 k-points): 16 s on 4 vCPUs (AMD EPYC).", "Our DFT code, HSE06 single point with band energies (16 atoms, 54 k-points, bands at 1 k-point): 2.0 min on 16 vCPUs (AMD EPYC).", "Our DFT code, r²SCAN single point with band energies (16 atoms, 64 k-points, bands at 4 k-points): 22 s on 4 vCPUs (AMD EPYC).", "Our DFT code, r²SCAN DFPT Γ-point phonons, permittivity and Born charges with their ground state (16 atoms, 96 k-points, 294-point k-mesh for the density and further k-points of its own for the field's response): 3.4 min on 16 vCPUs (AMD EPYC).", "pydefect, finite-size charge corrections, 7 runs: 2 to 3 s each on 4 vCPUs, summing to 17 s.", "Its runs, timed or not, include those on the perfect crystal, and any on an element, but not those behind its hull of competing phases."]}}